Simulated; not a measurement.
{"formula": "Zr2Ni9Sn", "space_group": "P4/mmm", "property": "orbital make-up of the electronic states", "method": {"name": "r²SCAN, with Löwdin's projections of the states", "program": "our DFT code", "known_error": "In our tests on 61 crystals, our DFT code and VASP agreed within 0.05 eV on a centre and 1 point on a share nine times in ten, but another choice of orbitals often changes a share by 10 to 60% of itself, and typically moves a centre by 0.1 eV, or by 0.3 for an early metal's d and 0.7 for a metal's p."}, "notes": ["Our DFT code projects the states on free atoms' orbitals, made orthogonal by Löwdin's method, and our own script averages over energy, so counts and shares are approximate.", "A shell's centre is the mean energy of the middle 80% of its filled states, over all its element's atoms, and its marks are the means around their 10% and 90% points. Its count includes its share of the bonds, so a formally empty shell has one too.", "Energies are from the Fermi level, and states are counted down to −12 eV, or −17 for Zr 4d, Sn 5s and Sn 5p. A shell may have gaps between its marks, so its centre is a mean and needn't be a level. Weight in a distant band can pull a mark far out, and the centre too.", "Densities of states are of both spins, and are converged to about 5%, except beside narrow peaks and in dips. Those at the Fermi level are averaged over about 0.1 eV, so beside a steep edge they take in its tail.", "The rest of the states lies in shells that aren't named, such as most elements' outer s, or in no orbital, as between the atoms. Most metals' empty p shells aren't projected on, so their neighbours' counts and shares take in part of that weight.", "These states are calculated without spin–orbit coupling, which would split Sn 5p."], "values": {"filled_shells": {"Zr 4d": {"electrons_per_atom": 3.3, "centre_eV": -3.26, "lower_mark_eV": -4.9, "upper_mark_eV": -1.3}, "Ni 3d": {"electrons_per_atom": 8.9, "centre_eV": -2.08, "lower_mark_eV": -3.6, "upper_mark_eV": -0.9}, "Sn 5s": {"electrons_per_atom": 1.5, "centre_eV": -8.78, "lower_mark_eV": -10.8, "upper_mark_eV": -3.2}, "Sn 5p": {"electrons_per_atom": 3.0, "centre_eV": -4.73, "lower_mark_eV": -7.1, "upper_mark_eV": -1.9}}, "states_at_the_fermi_level_per_eV_per_atom": 0.16, "mean_states_per_eV_per_atom_in_ranges_from_the_fermi_level": {"−1.5 to 0 eV": 1.48, "−0.3 to 0 eV": 0.16, "0 to 0.3 eV": 0.18, "0 to 1.5 eV": 0.66}, "shares_at_the_fermi_level_percent": {"Ni 3d": 57, "Sn 5p": 15, "Zr 4d": 10, "Sn 5s": 1, "the rest": 18}, "states_at_the_fermi_level_per_eV_per_atom_of_its_element": {"Zr 4d": 0.098, "Ni 3d": 0.12, "Sn 5s": 0.015, "Sn 5p": 0.27}}, "structure": {"cell": {"a": 3.713, "c": 11.072}, "sites": [["Zr", "2g", 0, 0, 0.3321], ["Ni", "1c", 0.5, 0.5, 0], ["Ni", "2e", 0, 0.5, 0.5], ["Ni", "2h", 0.5, 0.5, 0.3314], ["Ni", "4i", 0, 0.5, 0.1657], ["Sn", "1a", 0, 0, 0]], "relaxed_in": "r²SCAN", "starting_structure": "a calculated one from the Alexandria database"}, "ground_state": {"method": "r²SCAN", "program": "our DFT code", "energy_above_hull_meV_per_atom": 23, "magnetic_order": "none"}, "notes_on_the_results": {"notes": ["Within 1.5 eV of the Fermi level the density of states, per eV and atom and averaged over about 0.1 eV, is highest (3.17) at the lower end of that range. Within 1.5 eV of the Fermi level it is lowest (0.14) at −0.10 eV."]}, "run_times": {"this_property": ["Our DFT code, r²SCAN single point with density of states (12 atoms, 400 k-points, 1,944-point k-mesh for the density of states): 23 s on 16 vCPUs (AMD EPYC)."]}}